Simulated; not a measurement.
{"formula": "LaRuPF", "space_group": "P4/nmm", "property": "Bader charges", "method": {"name": "r²SCAN, with Bader's analysis of the density", "program": "our DFT code", "known_error": "In our tests on over 100 crystals, our DFT code's and VASP's mean charges of an element differed by 0.01 e in the median, and by about 0.3 e at most, in perchlorates, where our DFT code's match a calculation with all the electrons."}, "notes": ["A Bader charge is not an oxidation state: in a salt it's usually smaller, and in an alloy it also counts how the atoms share the space.", "Our own script averages the atoms' charges, and gives any maximum of the density on a bond between two like atoms of a non-metal or metalloid to those atoms.", "Electrons between the atoms, as in an electride, count as an atom's unless the density has a maximum there."], "caution": "The crystal's structure or ground state is in some doubt; see the notes after the results.", "structure": {"origin_choice": 2, "cell": {"a": 4.029, "c": 8.427}, "sites": [["La", "2c", 0.25, 0.25, 0.3096], ["Ru", "2a", 0.75, 0.25, 0], ["P", "2c", 0.25, 0.25, 0.859], ["F", "2b", 0.75, 0.25, 0.5]], "relaxed_in": "r²SCAN", "starting_structure": "a calculated one from the Alexandria database"}, "values": {"mean_charges_e": {"La": 1.87, "Ru": -0.27, "P": -0.75, "F": -0.85}, "mean_basin_volumes_Å3": {"La": 19.9, "Ru": 16.1, "P": 19.3, "F": 13.1}}, "ground_state": {"method": "r²SCAN", "program": "our DFT code", "energy_above_hull_meV_per_atom": 0, "magnetic_order": "ferromagnetic", "kind_of_order_is_decided_in_this_method": false}, "notes_on_the_results": {"notes": ["The remaining notes are on the crystal's structure and ground state.", "The magnetic order is undecided, since the lowest states are too close to rank with confidence. DFT often gives a metal weak moments that the real one lacks, so this one's may not be real."]}, "run_times": {"this_property": ["Our DFT code, r²SCAN single point with Bader charges (8 atoms, 648 k-points, spin-polarised): 73 s on 4 vCPUs (AMD EPYC)."]}}